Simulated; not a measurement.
{"formula": "KEuBeF6", "space_group": "P2_1/m", "property": "magnetic ground state among collinear orders", "method": {"name": "r²SCAN", "program": "dft", "known_error": "On compounds whose moments are Eu's in our tests, it told rightly whether a magnet has a net moment or is an antiferromagnet in 40 of 65, gave a net moment to 25 of the 51 antiferromagnets, and gave moments to all 6 that have no magnetic order. Its competing phases and elements may have used any of our builds. Put on one zero, their energies agreed within 0.13 meV per atom in nine of ten, but about one magnetic run in fifty ended in another state."}, "notes": ["The moments are spins alone, and a site's is that within a sphere whose radius is about 0.4 of its atom's shortest bond.", "r²SCAN puts Eu's filled 4f levels too high, which narrows the gap of a compound of divalent Eu or closes it, and its volume can be 5% too small. It also binds trivalent Eu too weakly, by about 0.6 eV for each Eu atom beyond its usual error, in our test against measurement.", "Beside the open 4f shell of trivalent Ce, Eu or Yb, the gap in r²SCAN usually opens at the 4f levels, and was 4 to 8 times too narrow in our tests on five oxides."], "caution": "Some of these results are doubtful; see the notes after them.", "values": {"magnetic_order": "antiferromagnetic", "kind_of_order_is_decided_in_this_method": false, "net_moment_μB_per_formula_unit": 0.0, "site_moments_μB": {"Eu": [5.89, -5.89]}, "list_of_orders": [{"order": "spins opposed in all of the Eu–Eu pairs at 3.82 Å, none at 6.01 Å and all at 7.05 Å", "energy_meV_per_magnetic_atom": -0.5}, {"order": "spins opposed in all of the Eu–Eu pairs at 3.82 Å, half at 6.01 Å and all at 7.05 Å", "energy_meV_per_magnetic_atom": -0.5}, {"order": "spins opposed in all of the Eu–Eu pairs at 3.82 Å, half at 6.01 Å and none at 7.05 Å", "energy_meV_per_magnetic_atom": -0.5}, {"order": "the ground state's order (spins opposed in all of the Eu–Eu pairs at 3.82 Å, all at 6.01 Å and none at 7.05 Å)", "energy_meV_per_magnetic_atom": -0.5}, {"order": "parallel spins", "energy_meV_per_magnetic_atom": 0}]}, "structure": {"cell": {"a": 6.339, "b": 5.936, "c": 7.049, "beta": 112.49}, "sites": [["K", "2e", 0.0689, 0.25, 0.2083], ["Eu", "2e", 0.3855, 0.25, 0.8187], ["Be", "2e", 0.7652, 0.25, 0.533], ["F", "2e", 0.5434, 0.25, 0.5716], ["F", "2e", 0.977, 0.25, 0.7387], ["F", "4f", 0.225, 0.541, 0.5952], ["F", "4f", 0.3149, 0.5024, 0.038]], "relaxed_in": "r²SCAN", "starting_structure": "a guess, made by putting other elements into another crystal's structure, and relaxing or resizing it with learned potentials"}, "ground_state": {"method": "r²SCAN", "program": "dft", "energy_above_hull_meV_per_atom": 0}, "notes_on_the_results": {"notes": ["By their coarse meshes of k-points, the list's energies can be several meV off.", "The lowest orders that were compared lie within 1 meV per magnetic atom of each other, so in this method the crystal would order only below about 10 K, if at all, unless other pairs of spins couple more strongly.", "Its Eu has a moment of about 6 μB, which marks it as trivalent, or nearly so. The real trivalent ion has no moment in its ground state, since its orbital moment, which is left out here, cancels its spin. r²SCAN also puts its one empty majority-spin 4f level at or just above the Fermi level, which closes any real gap or makes it far too narrow.", "The magnetic order is undecided, since the lowest states are too close to rank with confidence. One of them has a net moment of 6.0 μB per formula unit, and the values are for another. Spins are opposed in all of the Eu–Eu pairs at 3.82 Å. The spins form alternating (010) layers, 3.0 Å apart.", "This is the lowest state found from 12 collinear starts. The list's distances and energies, per Eu, are from rougher runs with fewer k-points, on the structure relaxed from parallel spins. With the full k-points, and relaxed only where that promised a gain, this state lies 0.5 meV per Eu below parallel spins. Relaxing this order promised next to no gain, so its structure is the one to which the parallel start relaxed. The gap depends on the order: in r²SCAN and on the same k-points, another state, with a net moment of 6.0 μB per formula unit, has a gap that is 0.07 eV narrower. The list leaves out further states, from −0.2 up."]}}